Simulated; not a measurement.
{"formula": "Sr2InTiS5", "space_group": "Cmc2_1", "property": "infrared spectrum", "method": {"name": "r²SCAN, from the harmonic vibrations at Γ and the Born charges, with those charges from Berry phases, and with the electronic permittivity in HSE06", "program": "dft", "known_error": "In our tests of r²SCAN on 200 measured infrared and Raman lines of 41 crystals, half of the frequencies were within 1.6% and nine in ten within 7%, soft ones worst, but no intensity was compared with a measurement; none of those tests was on a magnet."}, "notes": ["In our tests HSE06's electronic permittivity was 5% below the measured one in MnO, and 7 to 25% below PBEsol+U's in four oxides.", "By symmetry, the optical modes are 9A2, seen in Raman spectra alone; and 17A1 + 8B1 + 17B2, seen in both Raman and infrared spectra.", "Only a few kinds of bond are examined in naming a mode's motion, so it may also stretch others.", "The lines are at their harmonic, transverse frequencies. Stability away from Γ wasn't calculated. Intensities are areas, averaged over directions and for a mole of the formula as it's written. A relative one has the largest as 100, and is null where symmetry forbids the line. Brackets give the direction of the field that is absorbed. Only the main shares of the kinetic energy are given.", "The remaining notes are on the crystal's structure and ground state.", "r²SCAN can choose the wrong magnetic order, or give one to a crystal that really has none."], "caution": "Some of these results are doubtful; see the notes after them.", "values": {"infrared_active_lines": 42, "strongest_line_cm-1": 241, "its_intensity_km_per_mol": 483, "total_intensity_km_per_mol": 3624, "highest_polar_longitudinal_frequency_cm-1": 389, "lines": [{"frequency_cm-1": 51, "symmetry": "A2", "relative_intensity": null, "raman_active": true, "kinetic_energy": "Sr 33%, S 28%, In 27%"}, {"frequency_cm-1": 56, "symmetry": "A1 (∥ c)", "relative_intensity": 2, "raman_active": true, "kinetic_energy": "In 64%, Sr 16%, S 15%"}, {"frequency_cm-1": 64, "symmetry": "A1 (∥ c)", "relative_intensity": 5, "raman_active": true, "kinetic_energy": "Sr 66%, S 22%"}, {"frequency_cm-1": 68, "symmetry": "B2 (∥ b)", "relative_intensity": 0, "raman_active": true, "kinetic_energy": "Sr 78%, In 15%"}, {"frequency_cm-1": 71, "symmetry": "A2", "relative_intensity": null, "raman_active": true, "kinetic_energy": "In 45%, Sr 41%"}, {"frequency_cm-1": 73, "symmetry": "B1 (∥ a)", "relative_intensity": 0, "raman_active": true, "kinetic_energy": "In 49%, Sr 36%, S 15%"}, {"frequency_cm-1": 77, "symmetry": "A1 (∥ c)", "relative_intensity": 0, "raman_active": true, "kinetic_energy": "Sr 56%, In 16%"}, {"frequency_cm-1": 87, "symmetry": "A2", "relative_intensity": null, "raman_active": true, "kinetic_energy": "Sr 92%"}, {"frequency_cm-1": 87, "symmetry": "B2 (∥ b)", "relative_intensity": 3, "raman_active": true, "kinetic_energy": "In 41%, Sr 40%"}, {"frequency_cm-1": 91, "symmetry": "B1 (∥ a)", "relative_intensity": 3, "raman_active": true, "kinetic_energy": "Sr 67%, S 16%"}, {"frequency_cm-1": 93, "symmetry": "B2 (∥ b)", "relative_intensity": 5, "raman_active": true, "kinetic_energy": "In 68%, S 27%"}, {"frequency_cm-1": 96, "symmetry": "A1 (∥ c)", "relative_intensity": 9, "raman_active": true, "kinetic_energy": "Sr 41%, S 35%, In 18%"}, {"frequency_cm-1": 101, "symmetry": "B1 (∥ a)", "relative_intensity": 5, "raman_active": true, "kinetic_energy": "Sr 39%, S 35%, Ti 20%"}, {"frequency_cm-1": 101, "symmetry": "B2 (∥ b)", "relative_intensity": 5, "raman_active": true, "kinetic_energy": "Sr 42%, S 31%, Ti 26%"}, {"frequency_cm-1": 104, "symmetry": "A2", "relative_intensity": null, "raman_active": true, "kinetic_energy": "S 39%, Ti 38%"}, {"frequency_cm-1": 114, "symmetry": "B2 (∥ b)", "relative_intensity": 11, "raman_active": true, "kinetic_energy": "Sr 72%, S 23%"}, {"frequency_cm-1": 117, "symmetry": "A1 (∥ c)", "relative_intensity": 14, "raman_active": true, "kinetic_energy": "S 49%, Sr 23%, In 17%"}, {"frequency_cm-1": 120, "symmetry": "B2 (∥ b)", "relative_intensity": 43, "raman_active": true, "kinetic_energy": "S 55%, Sr 30%"}, {"frequency_cm-1": 124, "symmetry": "A1 (∥ c)", "relative_intensity": 0, "raman_active": true, "kinetic_energy": "S 52%, Sr 35%"}, {"frequency_cm-1": 135, "symmetry": "A1 (∥ c)", "relative_intensity": 30, "raman_active": true, "kinetic_energy": "Sr 67%, S 27%"}, {"frequency_cm-1": 147, "symmetry": "A2", "relative_intensity": null, "raman_active": true, "kinetic_energy": "S 80%, Ti 20%", "motion": "stretches Ti–S"}, {"frequency_cm-1": 150, "symmetry": "B2 (∥ b)", "relative_intensity": 2, "raman_active": true, "kinetic_energy": "S 44%, Ti 36%, Sr 19%", "motion": "stretches Ti–S"}, {"frequency_cm-1": 154, "symmetry": "B1 (∥ a)", "relative_intensity": 42, "raman_active": true, "kinetic_energy": "S 64%, Ti 34%", "motion": "stretches Ti–S"}, {"frequency_cm-1": 160, "symmetry": "B2 (∥ b)", "relative_intensity": 21, "raman_active": true, "kinetic_energy": "Sr 49%, S 40%"}, {"frequency_cm-1": 163, "symmetry": "A1 (∥ c)", "relative_intensity": 7, "raman_active": true, "kinetic_energy": "S 49%, Sr 31%, Ti 20%"}, {"frequency_cm-1": 167, "symmetry": "B1 (∥ a)", "relative_intensity": 3, "raman_active": true, "kinetic_energy": "S 89%"}, {"frequency_cm-1": 173, "symmetry": "A2", "relative_intensity": null, "raman_active": true, "kinetic_energy": "S 84%, Sr 16%"}, {"frequency_cm-1": 178, "symmetry": "A2", "relative_intensity": null, "raman_active": true, "kinetic_energy": "S 82%"}, {"frequency_cm-1": 180, "symmetry": "B1 (∥ a)", "relative_intensity": 80, "raman_active": true, "kinetic_energy": "S 81%"}, {"frequency_cm-1": 181, "symmetry": "A1 (∥ c)", "relative_intensity": 15, "raman_active": true, "kinetic_energy": "S 84%"}, {"frequency_cm-1": 189, "symmetry": "B2 (∥ b)", "relative_intensity": 3, "raman_active": true, "kinetic_energy": "S 87%"}, {"frequency_cm-1": 208, "symmetry": "B2 (∥ b)", "relative_intensity": 45, "raman_active": true, "kinetic_energy": "S 79%"}, {"frequency_cm-1": 211, "symmetry": "A1 (∥ c)", "relative_intensity": 0, "raman_active": true, "kinetic_energy": "S 71%, Sr 18%"}, {"frequency_cm-1": 228, "symmetry": "B2 (∥ b)", "relative_intensity": 48, "raman_active": true, "kinetic_energy": "S 84%"}, {"frequency_cm-1": 234, "symmetry": "A1 (∥ c)", "relative_intensity": 38, "raman_active": true, "kinetic_energy": "Ti 51%, S 48%", "motion": "stretches Ti–S"}, {"frequency_cm-1": 241, "symmetry": "B1 (∥ a)", "relative_intensity": 100, "raman_active": true, "kinetic_energy": "S 82%, Ti 17%", "motion": "stretches Ti–S"}, {"frequency_cm-1": 244, "symmetry": "A1 (∥ c)", "relative_intensity": 1, "raman_active": true, "kinetic_energy": "S 96%"}, {"frequency_cm-1": 245, "symmetry": "A2", "relative_intensity": null, "raman_active": true, "kinetic_energy": "S 79%, Ti 19%", "motion": "stretches Ti–S"}, {"frequency_cm-1": 258, "symmetry": "B2 (∥ b)", "relative_intensity": 3, "raman_active": true, "kinetic_energy": "S 74%, Ti 25%"}, {"frequency_cm-1": 273, "symmetry": "A1 (∥ c)", "relative_intensity": 8, "raman_active": true, "kinetic_energy": "S 85%", "motion": "stretches Ti–S"}, {"frequency_cm-1": 274, "symmetry": "B2 (∥ b)", "relative_intensity": 2, "raman_active": true, "kinetic_energy": "S 91%"}, {"frequency_cm-1": 302, "symmetry": "A1 (∥ c)", "relative_intensity": 22, "raman_active": true, "kinetic_energy": "S 83%", "motion": "stretches In–S"}, {"frequency_cm-1": 306, "symmetry": "B2 (∥ b)", "relative_intensity": 1, "raman_active": true, "kinetic_energy": "S 82%"}, {"frequency_cm-1": 312, "symmetry": "A1 (∥ c)", "relative_intensity": 5, "raman_active": true, "kinetic_energy": "S 89%", "motion": "stretches In–S"}, {"frequency_cm-1": 313, "symmetry": "B2 (∥ b)", "relative_intensity": 16, "raman_active": true, "kinetic_energy": "S 89%", "motion": "stretches In–S"}, {"frequency_cm-1": 339, "symmetry": "B1 (∥ a)", "relative_intensity": 34, "raman_active": true, "kinetic_energy": "S 84%, In 16%", "motion": "stretches In–S"}, {"frequency_cm-1": 340, "symmetry": "A2", "relative_intensity": null, "raman_active": true, "kinetic_energy": "S 85%", "motion": "stretches In–S"}, {"frequency_cm-1": 345, "symmetry": "A1 (∥ c)", "relative_intensity": 0, "raman_active": true, "kinetic_energy": "S 68%, Ti 31%", "motion": "stretches Ti–S"}, {"frequency_cm-1": 345, "symmetry": "B2 (∥ b)", "relative_intensity": 90, "raman_active": true, "kinetic_energy": "S 67%, Ti 32%", "motion": "stretches Ti–S"}, {"frequency_cm-1": 359, "symmetry": "A1 (∥ c)", "relative_intensity": 27, "raman_active": true, "kinetic_energy": "S 81%, In 17%", "motion": "stretches In–S"}, {"frequency_cm-1": 380, "symmetry": "B2 (∥ b)", "relative_intensity": 0, "raman_active": true, "kinetic_energy": "S 76%, In 22%", "motion": "stretches In–S"}]}, "structure": {"cell": {"a": 3.955, "b": 17.092, "c": 12.392}, "sites": [["Sr", "4a", 0, 0.1154, 0], ["Sr", "4a", 0, 0.1392, 0.3812], ["In", "4a", 0, 0.4486, 0.2376], ["Ti", "4a", 0, 0.2192, 0.663], ["S", "4a", 0, 0.0578, 0.6225], ["S", "4a", 0, 0.2858, 0.0358], ["S", "4a", 0, 0.3076, 0.3033], ["S", "4a", 0, 0.3562, 0.683], ["S", "4a", 0, 0.4938, 0.9131]], "relaxed_in": "r²SCAN", "starting_structure": "a calculated one from the Alexandria database"}, "ground_state": {"method": "r²SCAN", "program": "dft", "energy_above_hull_meV_per_atom": 58, "magnetic_order": "antiferromagnetic"}, "notes_on_the_results": {"notes": ["The second strongest line, at 345 cm⁻¹, is 90% as strong as the strongest, so a small error could make them change places.", "The Born charges, as means over directions and each element's atoms, are 2.63 for Sr, 2.83 for In, 3.00 for Ti and −2.22 for S. A line's dipole needn't follow from the mean Born charges, since their principal values run from 1.68 to 3.75 for Ti and from −3.32 to −1.62 for S.", "The remaining notes are on the crystal's structure and ground state.", "Without a U, the gap in r²SCAN of a compound with moments on an open d shell can be several times too narrow."]}, "run_times": {"this_property": ["r²SCAN finite-difference Γ-point phonons with their ground state (18 atoms, 120 k-points, spin-polarised): 50 min on 16 vCPUs (Intel Xeon).", "r²SCAN single point with Berry-phase polarisation, 37 runs (18 atoms, 300 k-points, spin-polarised): 38 s to 3.6 min each on 16 vCPUs, summing to 77 min.", "HSE06 single point (18 atoms, 20 k-points, spin-polarised): 46 s on 16 vCPUs (AMD EPYC).", "HSE06 DFPT permittivity and Born charges with their ground state (18 atoms, 20 k-points, further k-points of its own for the field's response, spin-polarised): 16 min on 32 vCPUs (Intel Xeon).", "Together these used 43 vCPU-hours."]}}